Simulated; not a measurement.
{"formula": "As2O3", "space_group": "P2_1/c", "property": "the gap in a hybrid that is tuned to an exact condition in this crystal", "method": {"name": "an optimally tuned hybrid, starting from the crystal as relaxed in r²SCAN+rVV10", "program": "Our DFT code; Quantum ESPRESSO 7.5 and the patched development version 8.0dev_s227 for the tuning; Wannier90 4.0.3", "run_in": "an optimally tuned hybrid with spin–orbit coupling", "in_general": "It is a PBE-based variant of Wing et al.'s hybrid (arXiv:2012.03278). Exact exchange has a share 1/ε∞ at long range. At short range it is tuned until removing an electron from a valence Wannier function costs its level's depth. Elements beyond Ni bring spin–orbit coupling. On 16 simple solids' measured cells, ours missed measured gaps by 0.13 eV on average, 0.4 at worst, allowing for omitted zero-point motion. Quantum ESPRESSO gives the energies, Wannier90 the function, pydefect the images' term and our DFT code the bands. Our own scripts find the share and the function's level and spread, and take spin–orbit coupling and off-mesh edges from a simpler hybrid.", "caveats": ["With r²SCAN's permittivity in place of a hybrid's, this version's gaps lay 0.1 eV under the published method's on average in 16 solids, and 0.3 eV under at most."]}, "notes": ["The crystal as relaxed in r²SCAN+rVV10 was calculated, with no atom moved, in a hybrid based on PBE whose share of exact exchange changes smoothly with the distance between electrons, from one value to another, and is half-way at 1.3 Å. That distance, set by a range parameter of 0.2 per bohr, is held fixed. Quantum ESPRESSO and Wannier90 tuned the share, and our DFT code gave the bands."], "caution": "Some of these results are doubtful; see the notes after them.", "structure": {"cell": {"a": 4.525, "b": 12.846, "c": 6.68, "beta": 127.92}, "sites": [["As", "4e", 0.1551, 0.1481, 0.1493], ["As", "4e", 0.2852, 0.099, 0.7412], ["O", "4e", -0.0005, 0.5998, 0.6564], ["O", "4e", 0.1408, 0.2177, 0.5678], ["O", "4e", 0.313, 0.6399, 0.4491]], "relaxed_in": "r²SCAN+rVV10", "starting_structure": "a measured one from the Crystallography Open Database"}, "values": {"band_gap_by_the_optimally_tuned_hybrid_in_eV": 5.81, "excess_of_the_least_direct_gap_over_the_band_gap_by_the_optimally_tuned_hybrid_in_eV": 0.21, "tuned_share_of_exact_exchange_at_short_range_in_%": 25.4, "spread_of_the_Wannier_function_that_it's_tuned_on_in_Å²": 0.9}, "notes_on_the_results": {"notes": ["At long range the share is 26.2%, the inverse of the electronic permittivity, which by perturbation theory in r²SCAN is 3.82, the mean of the principal values 3.61, 3.76 and 4.09.", "The share at short range was tuned on a Wannier function of the topmost isolated valence bands (11 per formula unit). Of the functions nearest to O, which make up 48% of the levels near the valence top, it had the highest mean level in a first trial. Its centre is at O, and its spread is 0.90 Å². The functions nearest to As make up 52%, and tuning on one of them could move the gap by a few tenths of an eV or more.", "In exact theory, taking an electron out of the highest filled level costs just that level's depth. A solid's bands are too spread out to show whether a hybrid obeys this, so it is asked of the function. In a cell of 80 atoms, with 0.49 eV added for the hole's periodic images, taking the electron out cost 0.02 eV more than the depth at a share of 25%, and 0.21 eV less than the depth at a share of 30%. A straight line through those gives the tuned share, 25.4%. An error of a tenth in the images' term would move that by 1.1 points.", "Band gap in the tuned hybrid, with spin–orbit coupling: 5.81 eV, indirect, from a point near k = (0.08, 0, 0.09) to a point near k = (0.37, 0, −0.62). The least direct gap is 6.02 eV, at a point near k = (0.37, 0, −0.62). Without the coupling the band gap is 5.82 eV. Here k is in the reciprocal axes of the conventional cell."]}, "run_times": {"this_calculation": ["Our DFT code, r²SCAN DFPT permittivity and Born charges with their ground state (20 atoms, 30 k-points, 288-point k-mesh for the field's response in a reduced basis): 3.8 min on 16 vCPUs (AMD EPYC).", "pydefect, image-charge correction: 2 s on 4 vCPUs (AMD EPYC).", "Our DFT code, PBE-based global hybrid single point with band energies (20 atoms, 16 k-points, bands at 9 k-points): 92 s on 16 vCPUs (AMD EPYC).", "Our DFT code, range-separated hybrid single point (20 atoms, 16 k-points): 38 s on 16 vCPUs (AMD EPYC).", "Our DFT code, r²SCAN+SOC single point with band energies (20 atoms, 20 k-points, with a search for the band edges over many further k-points): 15 min on 16 vCPUs (Intel Xeon).", "Our DFT code, PBE-based global hybrid+SOC single point with band energies (20 atoms, 16 k-points, bands at 3 k-points): 4.8 min on 32 vCPUs (AMD EPYC)."]}}